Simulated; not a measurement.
{"fragment": "HCl", "formula": "HCl", "covered_by": "Cl*, 12 in the cell, or 8.6 a nm²", "face": "Al₃Ta(110)", "about": "Part of a network of reactions for the thermal atomic layer deposition of Al3Ta on itself. The slab was cut from the crystal at rev-vdW-DF2's lattice (a = 3.846, c = 8.550 Å), and is 8.1 Å thick, with its lowest 57% of atoms held and Al outermost. In rev-vdW-DF2 it had the lowest surface energy of 23 endings of 9 low-index faces that aren't polar, each in its smallest cell, at chemical potentials midway between those of the film's equilibria with its two neighbouring solids. In rev-vdW-DF2's tests of this slab with Cl, CO and an adatom, a finer k-mesh than the energies' moved an energy of adsorption by up to 0.01 eV (0.7%), a wider cell (where the site was the same) by 0.01 eV (0.6%), and more held layers by 0.04 eV (2.3%), where the percentages are of those energies' mean size.", "method": "Plane-wave PAW DFT in our DFT code. rev-vdW-DF2 made the structures and vibrations, from starts that learned potentials proposed, and r²SCAN+rVV10, optB88-vdW and RPBE are single points on those structures. optB88-vdW is close kin to rev-vdW-DF2, so their agreement shows little. RPBE has no dispersion, so it binds large fragments too weakly, to the slab and to each other. A star marks what is adsorbed. Energies are electronic, with no zero-point energy unless they say so. PET-MAD ran with D3 dispersion. The slab is Al66Ta18, with its lowest 48 atoms held, in a cell of 1.40 nm² by 25 Å, with a dipole correction. Its k-mesh is 2×2 shifted for structures and 3×3 for energies, which are extrapolated from a Gaussian smearing of 0.2 eV. Each energy had a search for lower electronic states. rev-vdW-DF2's also tested for a magnet, and the other methods have spin only where it found one. In a bond or a structure the slab's atoms are marked (s) and the layer's (l), and z is from the slab's highest atom under the layer alone. Atoms count as bonded within 1.22 times the sum of their covalent radii plus 0.1 Å, and hollows of different stacking aren't told apart. Wavenumbers are with the slab held still, so by the reduced mass the stretch of a bond to one of its atoms is too low, by up to about half where that atom is much the lighter. The layer is held still too, so the stretch of a heavy atom's bond to one of its light atoms can be several times too low. The layer's copies are spectators, and whatever the equation names is added to them. Every structure has that same count, which stay whole on the slab but are arranged anew, and its energy is taken against the layer alone, as its own search arranged it, which needn't be the lowest way. What is added can squeeze the spectators into the rest of a small cell, which can cost more than on a wide face at this coverage. Only a metal atom that is added, bare or in a complex, may bond to spectators, and not if one of its ligands is their like. Any other bond to one counts as another species, and so as another step. Whether such a layer would form, or last at a process's temperature, isn't tested here.", "the_layer_alone_in_rev-vdW-DF2": {"copies_by_their_bonds": {"Cl to 2 Al": 7, "Cl to 2 Al and 1 Ta": 3, "Cl to 1 Al": 2}, "it_rebuilds_the_face": "It moves atoms of the slab by up to about 1.6 Å."}, "known_errors": ["Against 9 binding energies of H, O and small molecules on Ru, Rh and Ir, derived from measurements, the mean absolute error was 0.33 eV (29% of the mean size) in rev-vdW-DF2, 0.49 (43%) in r²SCAN+rVV10, 0.33 (29%) in optB88-vdW and 0.29 (25%) in RPBE. In rev-vdW-DF2, all of them were too strong. RPBE's error is mostly that of NH₃ and two alkanes, which it binds too weakly or not at all. In rev-vdW-DF2, 7 differences between them of over 0.2 eV (0.61 on average) were 25% off, and 100% had the right sign. So rev-vdW-DF2 missed our pass mark (0.2 eV and 25%, with differences under 50% off and 85% right in sign). Trends between faces are barely tested. No measured case had a halogen, a precursor or a large ligand, or was on Mo or a compound.", "That check is of clean faces. Among spectators only two values were checked, water's binding among O on Ru and CO's barrier to burning among O on Rh (with 0.44 of a layer, against the measured 0.5), and the mean absolute error was 0.18 eV (20% of the mean size) in rev-vdW-DF2, 0.33 (37%) in r²SCAN+rVV10, 0.18 (21%) in optB88-vdW and 0.27 (30%) in RPBE. These are too few for a pass.", "A lower arrangement may exist. A fragment that is no step's reactant has seldom had such a start.", "Of 161 random states and tops on covered faces, a search twice as long from another seed found one lower by over 0.1 eV for 29 (18%), by 1.12 eV at most, and only a higher one for 25. It found one for 1 of the 2 that had none.", "In 14 random cases with no spin in the narrower cells, VASP's r²SCAN+rVV10 gave the saddles' heights over their two ends within 0.008 eV of this program's on average (1.0% of their mean size), and 0.04 eV at worst."], "search": "The learned potential PET-MAD relaxed 124 starts, and then 64 changes to the lowest. Some were set aside, as it broke up (14 starts); it bonded to a spectator (7 starts); one of the slab's atoms left its site (3 starts); a spectator rose out of contact with the slab (1 start). Another learned potential relaxed the lowest again. DFT relaxed 4 of the proposed structures.", "reaction": "HCl(g) → HCl*", "its_energy_eV": {"covered": {"rev-vdW-DF2": -0.27, "r²SCAN+rVV10": -0.29, "optB88-vdW": -0.32, "RPBE": 0.02, "range": "0.34 eV, 151% of their mean size (0.05 eV without RPBE)", "signs": "too near zero to tell"}, "clean": {"rev-vdW-DF2": -0.28, "r²SCAN+rVV10": -0.27, "optB88-vdW": -0.3, "RPBE": -0.05}}, "rise_from_the_clean_face_eV": {"rev-vdW-DF2": 0.01, "r²SCAN+rVV10": -0.02, "optB88-vdW": -0.01, "RPBE": 0.07, "range": "0.09 eV, of values near zero (0.03 eV without RPBE)", "signs": "too near zero to tell"}, "in_rev-vdW-DF2": {"bonded": "it lies clear of the slab", "bonded_on_the_clean_face": "no bond to the slab", "bonds_to_the_slab_Å": "none, and the nearest contact is 3.83 Å", "own_bonds_Å": {"Cl1–H2": 1.31}, "bader_charge_e": -0.03, "bader_charges_e": {"Cl1": -0.33, "H2": 0.31}, "work_function_eV": {"the_layer_alone": 5.16, "with_it": 5.36}, "wavenumbers_cm-1": "43 46 76 334 363 2609", "to_the_nearest_spectators_Å": ["H2–Cl(l) 2.27", "Cl1–Cl(l) 3.56", "Cl1–Cl(l) 3.61"], "structure_Å": "Cl1 0.00 0.00 3.32; H2 -0.51 -0.95 2.57; Cl(l) -1.48 -2.60 1.35; Cl(l) 2.40 1.53 1.19; Cl(l) -2.50 1.44 1.15"}, "notes_on_the_results": {"doubts": ["HCl*, with the layer, moves an atom of the slab by about 1.56 Å, so it doesn't simply lie on the face as that was cut."]}, "run_times": ["a search for a fragment's layers with the learned potential PET-MAD (108 atoms): 2,797 s on 16 vCPUs (AMD EPYC).", "anneals by molecular dynamics, and relaxations with a learned potential, and not DFT (96 atoms): 98 s on one shared H100.", "relaxations with a learned potential, and not DFT, 2 runs (96 to 98 atoms): 1 to 2 s each on one shared H100.", "rev-vdW-DF2 relaxation of a slab in our DFT code, 8 runs (96 to 98 atoms): 83 to 332 s each on 16 vCPUs (AMD EPYC, Intel Xeon).", "rev-vdW-DF2 single point on a slab in our DFT code, with a search for lower electronic states, 3 runs (96 to 98 atoms): 73 to 721 s each on 16 vCPUs (AMD EPYC, Intel Xeon).", "a search for a fragment's poses with the learned potential PET-MAD (86 atoms): 95 s on 16 vCPUs (AMD EPYC).", "a search for a fragment's poses among spectators with the learned potential PET-MAD (98 atoms): 780 s on 16 vCPUs (Intel Xeon).", "r²SCAN+rVV10 single point on a slab in our DFT code, with a search for lower electronic states, 2 runs (96 to 98 atoms): 146 to 197 s each on 16 vCPUs (AMD EPYC).", "optB88-vdW single point on a slab in our DFT code, with a search for lower electronic states, 2 runs (96 to 98 atoms): 64 to 90 s each on 16 vCPUs (AMD EPYC, Intel Xeon).", "RPBE single point on a slab in our DFT code, with a search for lower electronic states, 2 runs (96 to 98 atoms): 45 to 67 s each on 16 vCPUs (AMD EPYC, Intel Xeon).", "rev-vdW-DF2 force constants of an adsorbate by finite differences in our DFT code (98 atoms): 211 s on 16 vCPUs (AMD EPYC)."]}